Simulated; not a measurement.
{"formula": "Ca2AgGaF8", "space_group": "Cmmm", "property": "band gap", "method": {"name": "HSE06, without phonons or spin–orbit coupling, but for the values that name the coupling", "program": "dft", "known_error": "In our tests on ten ionic halides to which it gave 4 to 6 eV, HSE06 was 1.1 to 2.6 eV narrower than the measured band gap."}, "notes": ["Coordinates of k are in the reciprocal axes of the conventional cell."], "structure": {"cell": {"a": 6.958, "b": 7.041, "c": 7.173}, "sites": [["Ag", "2a", 0, 0, 0], ["Ca", "4l", 0, 0.5, 0.2543], ["Ga", "2d", 0, 0, 0.5], ["F", "4g", 0.3158, 0, 0], ["F", "4h", 0.2787, 0, 0.5], ["F", "8n", 0, 0.1866, 0.3117]], "relaxed_in": "r²SCAN", "starting_structure": "a calculated one from the Alexandria database"}, "values": {"band_gap_eV": 4.48, "gap_type": "indirect", "valence_top_at": "zone-boundary point k = (0.5, 0.5, 0.5)", "conduction_bottom_at": "Γ", "least_direct_gap_eV": 4.77, "least_direct_gap_at": "Γ", "band_gap_with_spin_orbit_eV": 4.43}, "ground_state": {"method": "r²SCAN", "program": "dft", "energy_above_hull_meV_per_atom": 51, "band_gap_eV": 3.03, "magnetic_order": "none"}, "notes_on_the_results": {"notes": ["The gap with spin–orbit coupling is HSE06's, less the 0.05 eV that the coupling takes from the gap in r²SCAN on this structure."]}, "run_times": {"this_property": ["HSE06 single point (12 atoms, 32 k-points): 12 s on 16 vCPUs (AMD EPYC).", "r²SCAN+SOC single point with band energies (12 atoms, 72 k-points, with a search for the band edges over many further k-points): 12 s on 16 vCPUs (AMD EPYC).", "Together these used 6.4 vCPU-minutes.", "Of these, the runs added for a study of the band edges with spin–orbit coupling (methods run: r²SCAN+SOC) used 3.2 vCPU-minutes.", "A calculation may also rest on runs that weren't added for it."]}}